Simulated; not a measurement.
{"formula": "Sr3NpZr2N6", "space_group": "C2/m", "property": "band gap", "method": {"name": "HSE06, without phonons or spin–orbit coupling", "program": "dft", "known_error": "We have no test on such magnets, and in our tests on four magnetic dioxides of actinides HSE06 missed the measured gap by 0.3 eV on average."}, "notes": ["Whether the gap is direct is judged in the zone of the magnetic cell, which is twice as large as the crystal's primitive cell and folds its bands.", "HSE06 with spin–orbit coupling isn't set up here for magnets.", "Spin–orbit coupling, which is left out, splits a partly filled f shell, and may change this gap markedly.", "The remaining notes are on the crystal's structure and ground state.", "A partly filled 5f shell has several states in r²SCAN, and a calculation can end in one that is up to 0.1 eV per atom above the lowest, with another gap and another ranking of the magnetic orders. In our tests, r²SCAN's volumes for metals with moments on uranium, plutonium or americium ran from 6% too small to 15% too large.", "The ground state's moments on neptunium are the spins alone, without the orbital moments that spin–orbit coupling brings. The real moments on neptunium, and their order, may be quite different, and in many such metals they vanish.", "DFT can miss strong correlation in the 5f bands of neptunium, so the real states at the Fermi level may be quite different.", "r²SCAN can give a metal moments that are too large, or that the real one lacks, and can choose the wrong order."], "caution": "The crystal's structure or ground state is in some doubt; see the notes after the results.", "structure": {"cell": {"a": 5.965, "b": 10.336, "c": 6.254, "beta": 108.5}, "sites": [["Sr", "2a", 0, 0, 0], ["Sr", "4g", 0, 0.3309, 0], ["Np", "2d", 0, 0.5, 0.5], ["Zr", "4h", 0, 0.1665, 0.5], ["N", "4i", 0.2255, 0, 0.7009], ["N", "8j", 0.2376, 0.3294, 0.7006]], "relaxed_in": "r²SCAN", "starting_structure": "a calculated one from the Alexandria database"}, "values": {"band_gap_eV": 0.92, "gap_type": "indirect", "least_direct_gap_eV": 0.96, "band_gap_with_spin_orbit_eV": null}, "ground_state": {"method": "r²SCAN", "program": "dft", "energy_above_hull_meV_per_atom": 3, "band_gap_eV": 0.0, "band_gap_with_spin_orbit_eV": 0.0, "magnetic_order": "antiferromagnetic"}, "notes_on_the_results": {"notes": ["The structure was relaxed as a metal's, since r²SCAN leaves it no gap.", "The remaining notes are on the crystal's structure and ground state.", "The ground state's bands, in r²SCAN, touch or overlap only slightly, and that functional can close a real gap.", "Spin–orbit coupling takes the ground state's density of states at the Fermi level from 0.07 to 0.11 per eV per atom."]}, "run_times": {"this_property": ["HSE06 single point with band energies, 3 runs (24 atoms, 54 k-points, spin-polarised): from 7.8 min (bands at 5 k-points) to 8.7 min (bands at 7 k-points) on 32 vCPUs (AMD EPYC), summing to 25 min.", "PBEsol+U single point, 2 runs (24 atoms, 9 k-points, spin-polarised): 17 to 22 s each on 4 vCPUs.", "PBEsol+U search for the lowest filling of the orbitals (24 atoms, 9 k-points, spin-polarised, light settings): 2.3 min on 4 vCPUs (Intel Xeon).", "Together these used 13 vCPU-hours."]}}